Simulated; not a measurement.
{"formula": "La5Sb2NSe", "space_group": "P4/mmm", "property": "relaxed structure and formation energy", "method": {"name": "r²SCAN+rVV10", "program": "dft"}, "notes": ["A learned potential took the relaxation's first steps, and DFT finished it. No distortion of lower symmetry was looked for, except any that an order of spins or orbitals brings, so the crystal may be unstable against one.", "The values with spin–orbit coupling rest on a further run, with no atom moved. All the others leave it out.", "The hull is built from a list of measured and predicted phases of these elements, in the same method. Most of those were relaxed by a learned potential and then loosely by DFT, which in a few left the potential's cell as it was.", "The states at the Fermi level are averaged over about 0.1 eV.", "A label such as La1 counts that element's sites, in the structure's order.", "The formation energy is relative to double hcp La, rhombohedral Sb, N₂ molecules and trigonal Se.", "Our list of phases has no other structure of this formula, so none was compared."], "structure": {"cell": {"a": 4.762, "c": 11.742}, "sites": [["La", "1a", 0, 0, 0], ["La", "2e", 0, 0.5, 0.5], ["La", "2h", 0.5, 0.5, 0.2483], ["Sb", "2g", 0, 0, 0.2847], ["N", "1d", 0.5, 0.5, 0.5], ["Se", "1c", 0.5, 0.5, 0]], "relaxed_in": "r²SCAN+rVV10", "before_relaxation": {"source": "a calculated one from the Alexandria database", "space_group": "P4/mmm", "cell": {"a": 4.792, "c": 11.74}, "sites": [["La", "1a", 0, 0, 0], ["La", "2e", 0, 0.5, 0.5], ["La", "2h", 0.5, 0.5, 0.2497], ["Sb", "2g", 0, 0, 0.2845], ["N", "1d", 0.5, 0.5, 0.5], ["Se", "1c", 0.5, 0.5, 0]]}}, "values": {"formation_energy_eV_per_atom": -1.471, "energy_above_hull_meV_per_atom": 113, "cohesive_energy_eV_per_atom": 5.27, "band_gap_eV": 0.0, "states_at_fermi_level_per_eV_per_atom": 0.75, "unenhanced_sommerfeld_coefficient_mJ_per_K2_per_mol_of_atoms": 1.77, "density_g_per_cm3": 6.43, "volume_Å3_per_atom": 29.58, "magnetic_order": "none", "formation_energy_with_spin_orbit_eV_per_atom": -1.472, "band_gap_with_spin_orbit_eV": 0.0, "states_at_fermi_level_with_spin_orbit_per_eV_per_atom": 0.75, "dimensions_of_bonding": 3, "is_polar": false, "nearest_neighbours_Å": {"La–N": 2.38, "La–Se": 2.92, "La–Sb": 3.34}, "neighbours": {"La1": "2 Sb at 3.34 Å and 4 Se at 3.37 Å", "La2": "2 N at 2.38 Å (180° apart), 8 La (4 at 3.37 and 4 at 3.80 Å) and 4 Sb at 3.47 Å", "La3": "1 Se at 2.92 Å, 1 N at 2.96 Å (Se–La–N 180°), 4 Sb at 3.39 Å and 4 La at 3.80 Å", "Sb": "9 La (1 at 3.34, 4 at 3.39 and 4 at 3.47 Å)", "N": "6 La (4 at 2.38 and 2 at 2.96 Å) [NLa₆ octahedron, uneven bonds]", "Se": "6 La (2 at 2.92 and 4 at 3.37 Å, the nearest two 180° apart)"}, "lowest_mixture_of_other_formulas": [{"formula": "La2SbN", "space_group": "P4/nmm", "share_of_atoms": 0.444, "formation_energy_eV_per_atom": -1.608, "structure_is_by_analogy": true}, {"formula": "La2Sb", "space_group": "I4/mmm", "share_of_atoms": 0.333, "formation_energy_eV_per_atom": -1.091, "structure_is_from": "the Materials Project"}, {"formula": "LaSe", "space_group": "Fm-3m", "share_of_atoms": 0.222, "formation_energy_eV_per_atom": -2.274, "structure_is_from": "the Materials Project"}], "energy_above_that_mixture_meV_per_atom": 113}, "notes_on_the_results": {"notes": ["Through its 4 Se, La1 shares edges with 4 La, and corners with 12 La (La–Se–La 90 to 180°). Through its 2 N, La2 shares corners with 10 La (La–N–La 90 to 180°). Through its 1 N and 1 Se, La3 shares corners with 10 La (La–N/Se–La 90 to 180°). That count leaves out Sb.", "No lower state came from starting with parallel or opposed spins."], "on_the_method": {"known_error": "On compounds with a large volume per atom in our tests, it missed measured formation enthalpies by 0.06 eV per atom and volumes by 1.7% on average. Its competing phases and elements may have used any of our builds. Put on one zero, their energies agreed within 0.13 meV per atom in nine of ten, but about one magnetic run in fifty ended in another state."}}, "run_times": {"relaxation_and_ground_state": ["The learned potential PET-MAD, first guess at the structure, which DFT may not use (9 atoms): 12 s on 4 vCPUs (Intel Xeon).", "r²SCAN+rVV10 single point, 11 runs (9 atoms): from 14 s (128 k-points, light settings) to 45 s (128 k-points, spin-polarised, light settings) on 4 vCPUs (Intel Xeon), summing to 5.6 min.", "r²SCAN+rVV10 single point, 2 runs (18 atoms, 64 k-points, spin-polarised, light settings): 15 to 63 s each on 16 vCPUs.", "r²SCAN+rVV10 relaxation (9 atoms, 144 k-points, 5 steps): 9 s on 16 vCPUs (Intel Xeon).", "r²SCAN+rVV10 single point with band energies (9 atoms, 192 k-points, bands at 104 k-points): 17 s on 16 vCPUs (Intel Xeon).", "r²SCAN+rVV10 single point with density of states (9 atoms, 72 k-points, 576-point k-mesh for the density of states): 7 s on 16 vCPUs (AMD EPYC).", "r²SCAN+rVV10+SOC single point with density of states (9 atoms, 72 k-points, 576-point k-mesh for the density of states): 47 s on 16 vCPUs (Intel Xeon).", "Together these used 65 vCPU-minutes."]}}